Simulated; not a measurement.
{"formula": "YPdAl4", "space_group": "Cmcm", "property": "electric field gradients and quadrupole couplings", "method": {"name": "r²SCAN", "program": "our DFT code", "known_error": "In our tests on 74 crystals, 83 quadrupole couplings of various elements lay typically 10% from the measured ones, and within 25% four times in five, though small ones can be far off."}, "notes": ["The gradients are for atoms at rest. Vzz is the tensor's principal value of largest size. A coupling is the size of eQVzz/h, for the isotope's tabulated quadrupole moment Q (Stone, IAEA, INDC(NDS)-0833, 2021). A site's number counts its element's sites in the structure's order.", "The gradient at Pd is what is left of large parts that cancel. In our repeats of gradients over 0.3 × 10²¹ V/m² that passed our other checks, our DFT code's and VASP's sizes differed by over a quarter at 3 of 36 sites of Pd and 12 of 55 of Pt."], "caution": "Some of these results are doubtful; see the notes after them.", "structure": {"cell": {"a": 4.164, "b": 15.588, "c": 6.742}, "sites": [["Y", "4c", 0, 0.3824, 0.25], ["Pd", "4c", 0, 0.7266, 0.25], ["Al", "4a", 0, 0, 0], ["Al", "4c", 0, 0.5712, 0.25], ["Al", "8f", 0, 0.1819, 0.053]], "relaxed_in": "r²SCAN", "starting_structure": "a calculated one from the Alexandria database"}, "values": {"sites": {"Y": {"Vzz_1e21_V_per_m2": 5.13, "asymmetry": 0.08}, "Pd": {"Vzz_1e21_V_per_m2": 3.58, "asymmetry": 0.5, "isotope": "105Pd", "quadrupole_coupling_size_MHz": 57.1, "highest_NQR_line_MHz": 16.4}, "Al1": {"Vzz_1e21_V_per_m2": -1.72, "asymmetry": 0.98, "isotope": "27Al", "quadrupole_coupling_size_MHz": 6.09, "highest_NQR_line_MHz": 1.62}, "Al2": {"Vzz_1e21_V_per_m2": -3.54, "asymmetry": 0.01, "Vzz_axis": "along b (towards a neighbouring Pd)", "isotope": "27Al", "quadrupole_coupling_size_MHz": 12.5, "highest_NQR_line_MHz": 3.76}, "Al3": {"Vzz_1e21_V_per_m2": 1.81, "asymmetry": 0.91, "Vzz_axis": "at 50° to its shortest bond (to Pd)", "isotope": "27Al", "quadrupole_coupling_size_MHz": 6.43, "highest_NQR_line_MHz": 1.73}}}, "ground_state": {"method": "r²SCAN", "program": "our DFT code", "energy_above_hull_meV_per_atom": 42, "magnetic_order": "none"}, "notes_on_the_results": {"notes": ["By Löwdin's projections, Al1's p orbital along the axis of Vzz holds 0.80 electrons, and the two across it 0.69 each on average; Al2's p orbital along the axis of Vzz holds 0.84 electrons, and the two across it 0.66 each on average; Al3's p orbital along the axis of Vzz holds 0.69 electrons, and the two across it 0.79 each on average. These counts move charge from anions to cations, so they compare only between sites with like neighbours, and to about 0.03 electron. In our tests an imbalance of under 0.2 electron followed the gradient poorly.", "At Y and Pd, a coarser mesh of k-points may change the gradient by up to a quarter, or by 0.04 × 10²¹ V/m² where it is small.", "Where the asymmetry is near 1, Vzz's sign and axis say little."]}, "run_times": {"this_property": ["Our DFT code, r²SCAN single point with electric field gradients (12 atoms, 900 k-points): 11 s on 16 vCPUs (AMD EPYC).", "Our DFT code, r²SCAN single point with electric field gradients (12 atoms, 384 k-points): 14 s on 4 vCPUs (AMD EPYC).", "Our DFT code, r²SCAN single point (12 atoms, 384 k-points): 21 s on 4 vCPUs (AMD EPYC).", "Together these used 5.3 vCPU-minutes."]}}